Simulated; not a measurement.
{"material": "amorphous SiO₂/largely crystalline HfO₂ with an oxide layer of 75% Ac and 25% Ce", "family": "dipole layers between amorphous silica and largely crystalline hafnia", "design": {"dopant": "Ac", "codopant": "Ce", "share": 25}, "added_cations_1e14_per_cm2": {"Ac": 5.44, "Ce": 1.81}, "method": "Learned potentials made this structure. NEP89 quenched the two films, and PET-MAD relaxed them, and then, with every mass set to 25 u, melted the middle of the stack at 5000 K, held it at 3200 K for 4.5 ps, cooled it to 1400 K in 9 ps and then to 100 K, and relaxed it. r²SCAN at 500 eV (PAW, Γ point, dipole correction) then relaxed it for up to 12 steps, towards 0.12 eV/Å. Atoms tagged 0 stayed where the potentials put them, and those tagged 2 moved as one body. The undoped stacks' and crystalline oxides' values were calculated beforehand in the DFT code, with the same PAW files. A threshold shift is the vacuum step of a blank, which is the same stack with a layer of HfO₂, less this stack's.", "check_against_measurements": "This method missed its check: for six elements, differences between mean shifts were 0.32 V off, where 0.25 was allowed and predicting no change gives 0.44. That supports a large change's direction, and not its size. The other quantities are unchecked. No measured shift was compared for Ac. No measured shift was compared for Ce.", "limits": "There is no silicon channel, gate metal or fixed charge, and the layer was put at the interface by hand. The potentials have no explicit long-range electrostatics. PET-MAD's energies favour large dipoles more than r²SCAN's do, so it probably exaggerates differences between layers. The slab's free faces can set its gap. The melt's height is fixed by an assumed volume for each oxide, which the added thickness mostly repeats.", "note": "This is one small glass. Its step scatters from glass to glass by 0.6 to 1.2 V, depending on the layer, so only the mean of many is a prediction. A state's shares are as the DFT code divides it among the atoms, and another division would give other shares.", "zero_of_the_shifts": "The blank only adds HfO₂ to HfO₂, which should shift nothing, yet its vacuum step lies 0.26 ± 0.05 V from that of the stack with no layer, for an unknown cause. So the zero of these shifts is unsure by about that much, and those from the blank were mostly more negative than the measured ones.", "threshold_shift_of_all_cells_V": {"mean": -0.518, "standard_error": 0.067, "cells": 126, "mean_from_the_stack_with_no_layer": -0.249}, "r2SCAN": {"vacuum_step_hafnia_less_silica_eV": -1.407, "slab_gap_eV": 1.168, "highest_filled_state_shares": {"Si": 0.0, "O": 0.94, "Hf": 0.01, "Ac": 0.04, "Ce": 0.0}, "lowest_empty_state_shares": {"Si": 0.0, "O": 0.03, "Hf": 0.0, "Ac": 0.0, "Ce": 0.96}, "threshold_shift_V": -0.194, "largest_force_left_eV_per_angstrom": 1.431, "dopants": {"Ac": {"effective_coordination_number": 6.28, "oxygen_bond_angstrom": 2.572, "share_of_its_oxygens_on_Si": 0.55, "share_of_its_oxygens_on_Hf": 0.45}, "Ce": {"effective_coordination_number": 3.8, "oxygen_bond_angstrom": 2.166, "share_of_its_oxygens_on_Si": 0.25, "share_of_its_oxygens_on_Hf": 0.38}}, "Si_O_Si_bridges": 41, "oxygens_on_one_Si": 14, "O_O_bonds": 0}, "structure_from_the_learned_potentials": {"cell_angstrom": [10.5, 10.5, 30.0], "elements": "Si Si Si Si O Si O O O O O O O O Si O Si O O O O Si Si O Si O Si Si O Si O Si O O Si O O Si Si O Si O O O Si O Si O O O O O O O O Si O O O Si O O O O O O Si O O O Si O O O O Hf Hf Hf O O Hf O Hf O Hf O O Hf O O Hf Hf O O Hf Hf O O Hf Hf O O O O Hf O O Hf O Hf O O Hf O O O O O O O Hf O O O O Hf Hf O O O O O Hf Hf O O O O O O O O Hf Hf O Ac O Ac O O Ac O O O Ac Ac O Ce O O Ce O O O Ac", "tags": "101101010100101010011001100100000010100100011100110111110010110101011110122222222111122111122121111111221112212121212212111211212211122212122222111111111111111111111", "positions_angstrom": [[5.673, 0.204, 14.243], [0.029, 0.477, 6.413], [5.603, 1.192, 11.309], [1.834, 0.38, 9.954], [0.359, 4.674, 5.774], [8.077, 2.853, 11.627], [9.82, 3.483, 7.796], [9.531, 2.288, 12.033], [0.684, 6.24, 7.983], [5.771, 1.214, 15.501], [0.181, 1.954, 5.761], [3.672, 9.9, 8.065], [0.717, 8.558, 12.605], [10.15, 7.222, 5.785], [4.535, 3.846, 9.732], [7.643, 7.976, 5.863], [10.398, 6.0, 9.334], [6.54, 6.491, 7.661], [8.519, 3.264, 5.493], [5.501, 0.012, 10.167], [2.778, 7.642, 15.057], [5.299, 6.483, 8.673], [2.772, 0.63, 7.464], [1.305, 3.618, 12.3], [0.626, 2.135, 12.341], [7.267, 3.893, 7.715], [9.726, 9.904, 8.934], [1.779, 4.673, 11.159], [4.418, 3.445, 8.164], [9.18, 8.419, 6.289], [9.658, 9.838, 5.614], [4.358, 3.107, 6.594], [4.987, 6.878, 5.582], [2.139, 1.494, 8.692], [0.541, 7.092, 12.041], [1.559, 10.446, 6.621], [7.158, 10.203, 13.96], [0.732, 6.16, 6.353], [6.57, 6.749, 6.072], [5.015, 7.982, 9.407], [3.713, 6.039, 6.245], [9.44, 8.628, 7.908], [3.912, 6.239, 7.849], [8.766, 10.03, 10.159], [4.367, 9.513, 9.52], [2.308, 3.66, 14.968], [8.556, 4.02, 8.67], [9.779, 0.637, 7.858], [5.003, 0.787, 12.773], [5.406, 6.741, 14.777], [2.232, 6.563, 5.852], [1.311, 1.265, 11.173], [5.474, 5.26, 9.775], [1.886, 6.157, 11.816], [8.222, 3.384, 10.092], [4.413, 7.875, 15.237], [7.074, 5.351, 5.422], [8.817, 5.601, 8.993], [7.511, 4.073, 12.514], [9.993, 3.36, 6.184], [0.568, 4.713, 10.07], [5.074, 2.603, 10.631], [3.708, 4.437, 5.897], [0.775, 9.785, 9.46], [3.584, 1.677, 6.505], [9.952, 6.156, 12.818], [7.146, 3.866, 6.09], [3.134, 4.26, 10.41], [3.093, 9.952, 10.474], [10.295, 7.142, 10.488], [2.638, 2.93, 16.35], [5.812, 2.971, 5.86], [9.424, 2.905, 18.7], [0.75, 6.683, 24.525], [7.754, 6.682, 24.518], [4.253, 0.064, 23.047], [6.002, 2.728, 24.148], [7.753, 0.065, 23.049], [6.002, 4.199, 22.755], [9.505, 6.727, 22.562], [9.502, 2.728, 24.154], [6.524, 0.708, 18.675], [2.249, 7.337, 17.12], [8.708, 3.192, 15.148], [0.76, 9.501, 19.182], [6.004, 6.726, 22.562], [9.503, 4.199, 22.764], [4.27, 4.511, 18.84], [0.686, 8.065, 20.678], [5.55, 3.286, 19.705], [7.727, 9.441, 19.152], [7.753, 5.313, 23.045], [7.749, 3.876, 24.575], [0.803, 5.502, 20.812], [0.753, 5.315, 23.05], [7.722, 4.19, 19.144], [7.825, 2.794, 20.646], [2.602, 8.292, 19.05], [0.67, 4.091, 19.039], [2.372, 1.614, 20.473], [2.818, 1.302, 16.257], [0.613, 2.78, 20.582], [2.499, 1.479, 22.565], [2.502, 9.452, 22.764], [9.47, 1.606, 20.374], [0.713, 0.265, 20.924], [2.214, 0.473, 18.877], [0.751, 0.066, 23.051], [6.004, 1.476, 22.565], [6.121, 6.929, 20.389], [2.499, 6.73, 22.567], [7.724, 5.539, 20.877], [4.253, 5.314, 23.046], [8.442, 6.165, 15.539], [4.254, 6.68, 24.521], [6.071, 5.7, 18.784], [9.502, 9.45, 22.759], [4.253, 3.873, 24.573], [4.267, 0.721, 20.774], [6.003, 9.448, 22.758], [6.146, 1.573, 20.476], [7.774, 0.242, 20.915], [7.88, 8.013, 20.632], [0.752, 1.433, 24.526], [0.622, 6.445, 16.413], [9.51, 6.838, 20.388], [2.502, 2.727, 24.151], [9.516, 0.213, 18.876], [7.751, 9.124, 24.575], [0.749, 9.125, 24.576], [9.56, 8.166, 18.741], [2.802, 3.389, 19.655], [2.331, 6.829, 20.429], [2.501, 7.978, 24.152], [4.253, 9.122, 24.575], [0.753, 3.876, 24.578], [5.788, 8.637, 19.407], [7.753, 1.433, 24.524], [4.215, 5.935, 20.738], [4.252, 1.431, 24.52], [2.503, 4.2, 22.762], [9.502, 1.479, 22.568], [6.003, 7.976, 24.148], [9.502, 7.977, 24.148], [7.101, 3.56, 17.372], [1.693, 9.999, 14.748], [1.161, 9.034, 17.088], [8.113, 1.403, 16.549], [3.968, 3.668, 17.068], [9.481, 5.397, 18.923], [8.938, 9.876, 12.538], [4.284, 8.056, 16.887], [7.177, 1.504, 11.615], [1.281, 3.359, 17.271], [4.358, 10.322, 17.836], [0.116, 4.585, 14.944], [4.615, 9.455, 14.668], [9.28, 7.928, 16.366], [7.59, 7.871, 12.112], [2.401, 5.765, 18.602], [7.986, 6.127, 11.563], [0.665, 1.36, 13.707], [7.707, 9.274, 17.138], [9.845, 9.459, 14.991], [6.666, 4.648, 15.308]]}, "structure_after_r2SCAN": {"cell_angstrom": [10.5, 10.5, 30.0], "elements": "Si Si Si Si O Si O O O O O O O O Si O Si O O O O Si Si O Si O Si Si O Si O Si O O Si O O Si Si O Si O O O Si O Si O O O O O O O O Si O O O Si O O O O O O Si O O O Si O O O O Hf Hf Hf O O Hf O Hf O Hf O O Hf O O Hf Hf O O Hf Hf O O Hf Hf O O O O Hf O O Hf O Hf O O Hf O O O O O O O Hf O O O O Hf Hf O O O O O Hf Hf O O O O O O O O Hf Hf O Ac O Ac O O Ac O O O Ac Ac O Ce O O Ce O O O Ac", "tags": "101101010100101010011001100100000010100100011100110111110010110101011110122222222111122111122121111111221112212121212212111211212211122212122222111111111111111111111", "positions_angstrom": [[5.838, -0.007, 14.098], [0.029, 0.477, 6.413], [5.682, 1.176, 11.258], [1.891, 0.353, 9.94], [0.359, 4.674, 5.774], [8.152, 2.813, 11.526], [9.82, 3.483, 7.796], [9.661, 2.297, 11.803], [0.684, 6.24, 7.983], [5.848, 0.749, 15.531], [0.181, 1.954, 5.761], [3.672, 9.9, 8.065], [0.917, 8.601, 12.464], [10.15, 7.222, 5.785], [4.57, 3.836, 9.722], [7.643, 7.976, 5.863], [10.36, 6.018, 9.339], [6.54, 6.491, 7.661], [8.519, 3.264, 5.493], [5.525, 0.018, 10.114], [3.036, 7.33, 14.54], [5.299, 6.483, 8.673], [2.772, 0.63, 7.464], [1.354, 3.628, 12.228], [0.72, 2.138, 12.271], [7.267, 3.893, 7.715], [9.726, 9.904, 8.934], [1.813, 4.686, 11.072], [4.418, 3.445, 8.164], [9.18, 8.419, 6.289], [9.658, 9.838, 5.614], [4.358, 3.107, 6.594], [4.987, 6.878, 5.582], [2.139, 1.494, 8.692], [0.673, 7.124, 11.937], [1.559, 10.446, 6.621], [7.39, 10.268, 13.812], [0.732, 6.16, 6.353], [6.57, 6.749, 6.072], [5.029, 7.98, 9.398], [3.713, 6.039, 6.245], [9.44, 8.628, 7.908], [3.912, 6.239, 7.849], [8.708, 10.054, 10.099], [4.399, 9.498, 9.496], [2.671, 3.613, 14.588], [8.556, 4.02, 8.67], [9.779, 0.637, 7.858], [5.112, 0.722, 12.736], [5.66, 6.415, 13.979], [2.232, 6.563, 5.852], [1.49, 1.19, 11.238], [5.446, 5.255, 9.764], [1.998, 6.172, 11.686], [8.177, 3.257, 9.993], [4.679, 7.46, 14.677], [7.074, 5.351, 5.422], [8.817, 5.601, 8.993], [7.583, 3.982, 12.474], [9.993, 3.36, 6.184], [0.554, 4.721, 10.054], [5.134, 2.6, 10.634], [3.708, 4.437, 5.897], [0.759, 9.809, 9.506], [3.584, 1.677, 6.505], [10.189, 6.253, 12.911], [7.146, 3.866, 6.09], [3.134, 4.17, 10.359], [3.125, 9.892, 10.46], [10.361, 7.18, 10.472], [2.972, 2.72, 15.867], [5.812, 2.971, 5.86], [9.828, 2.444, 18.287], [1.131, 6.21, 24.042], [8.134, 6.21, 24.035], [4.634, -0.409, 22.565], [6.383, 2.256, 23.665], [8.133, -0.407, 22.566], [6.383, 3.726, 22.273], [9.885, 6.255, 22.08], [9.882, 2.255, 23.672], [6.882, 0.181, 18.256], [2.555, 6.871, 16.566], [8.68, 2.814, 14.798], [1.144, 9.048, 18.663], [6.384, 6.254, 22.08], [9.884, 3.727, 22.281], [4.64, 4.071, 18.444], [1.059, 7.6, 20.153], [5.85, 2.83, 19.373], [8.1, 8.946, 18.732], [8.134, 4.841, 22.562], [8.129, 3.403, 24.093], [1.179, 5.044, 20.352], [1.134, 4.843, 22.568], [8.128, 3.693, 18.748], [8.195, 2.283, 20.202], [2.982, 7.818, 18.519], [1.062, 3.633, 18.634], [2.765, 1.117, 19.978], [3.074, 1.112, 15.689], [1.009, 2.282, 20.151], [2.88, 1.007, 22.083], [2.882, 8.979, 22.281], [9.858, 1.123, 19.906], [1.108, -0.224, 20.43], [2.602, 0.003, 18.367], [1.131, -0.407, 22.568], [6.385, 1.004, 22.082], [6.497, 6.428, 19.915], [2.879, 6.258, 22.084], [8.11, 5.066, 20.421], [4.633, 4.842, 22.564], [8.396, 5.874, 14.93], [4.635, 6.208, 24.038], [6.459, 5.22, 18.317], [9.882, 8.978, 22.276], [4.634, 3.401, 24.091], [4.634, 0.195, 20.323], [6.384, 8.976, 22.276], [6.496, 1.089, 20.004], [8.16, -0.248, 20.454], [8.249, 7.524, 20.184], [1.132, 0.961, 24.043], [0.815, 6.097, 15.99], [9.894, 6.374, 19.894], [2.883, 2.255, 23.668], [9.878, -0.274, 18.394], [8.132, 8.652, 24.093], [1.13, 8.653, 24.094], [9.893, 7.698, 18.244], [3.153, 2.906, 19.165], [2.704, 6.382, 19.92], [2.882, 7.506, 23.669], [4.634, 8.65, 24.092], [1.133, 3.404, 24.095], [6.146, 8.127, 18.958], [8.133, 0.961, 24.042], [4.582, 5.466, 20.258], [4.632, 0.959, 24.037], [2.883, 3.728, 22.279], [9.882, 1.006, 22.086], [6.383, 7.504, 23.665], [9.882, 7.505, 23.666], [7.373, 2.966, 17.116], [1.96, 9.891, 14.419], [1.559, 8.618, 16.598], [8.434, 0.855, 16.133], [4.352, 3.39, 16.596], [9.857, 4.93, 18.454], [9.225, 10.043, 12.387], [4.668, 7.352, 16.332], [7.254, 1.468, 11.593], [1.611, 3.042, 16.814], [4.791, 9.717, 17.329], [0.246, 4.115, 14.704], [4.931, 9.089, 14.337], [9.541, 7.572, 15.862], [7.744, 8.137, 12.31], [2.727, 5.307, 18.136], [7.888, 6.258, 12.594], [0.64, 1.454, 13.705], [7.919, 8.699, 16.72], [10.007, 9.405, 14.88], [6.643, 4.053, 15.18]]}, "run_times": ["melt and quench of 2 cells with the learned potential PET-MAD, 64 runs (165 atoms): 2,107 to 7,137 s each on 4 vCPUs (AMD EPYC, Intel Xeon).", "r²SCAN relaxation, 128 runs (165 atoms): 450 to 18,720 s each on 16 vCPUs (AMD EPYC, Intel Xeon).", "HSE06 single point, 4 runs (165 atoms): 809 to 3,202 s each on 16 vCPUs (AMD EPYC, Intel Xeon)."]}